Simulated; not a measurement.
{"property": "capture of carriers at a defect's level", "host": "hexagonal La₂O₃", "formula": "La2O3", "space_group": "P-3m1", "defect": "Ti on a site of La", "symbol": "Ti_La", "level": "(0/-1)", "method": "Every value is calculated by DFT, and not measured, in our plane-wave PAW DFT code. Each is under its method's name: the screened hybrid HSE06; DD-r²SCAN, which is r²SCAN with a share of 1/ε∞ = 0.225 of unscreened exact exchange; the middle-range hybrid HISS; or plain r²SCAN, whose gap is too narrow. The cell has 120 sites, on r²SCAN's lattice, with one mean-value k-point and smooth cutoffs centred on 510 eV (HSE06 and HISS) and 540 eV (DD-r²SCAN and r²SCAN). Each charge's start came from a search of many sites, shapes and spins in r²SCAN and HSE06. HSE06 relaxed those starts. To find two states that a downhill path joins, one charge's structure is then given the other charge and relaxed. Each method relaxed both states at those spins, and followed each along the line through the minima, with closed shells kept unpolarised. Lower electronic states were searched for at both minima's structures, and not at the other points. The points take a looser SCF tolerance than the default, which moved a test's energy by under 0.2 meV. Where the carrier leaves its orbital on the defect, the difference of the two curves is extended as a straight line. Levels have Kumagai and Oba's correction (Phys. Rev. B 89, 195205), and count from that method's own band edges. The ions beyond the cell are added, as a second vibration that a point charge displaces, to the relaxation energies, Huang–Rhys factors, light, barriers and cross-sections. Cross-sections follow Alkauskas, Yan and Van de Walle (Phys. Rev. B 90, 075202), on each method's anharmonic curves. All take HSE06's electron–phonon coupling with the bands within 26 meV of the edge, uncorrected for the cell's charge, and a point charge's Sommerfeld factor at HSE06's harmonic mean mass. That analysis is by our own code. There is no spin–orbit coupling, dispersion term, vibrational entropy or narrowing of the gap by vibrations.", "lab_check": {"result": "This kind missed most of the marks that were set before it was compared with measurements. Only its levels passed. The figures are HSE06's, mostly for Si, Ge and GaN, and no gate oxide or silicon nitride was checked.", "levels": "Passed in HSE06 and DD-r²SCAN, and missed in the other two. 55 of 57 were found, and missed by 0.13 eV on average (10% of the gap), and by up to 0.67. DD-r²SCAN's missed by 0.13, HISS's by 0.18 and r²SCAN's by 0.28. Differences within a host missed by 0.14 eV, which is 90% of their mean size, though those over 0.2 eV had the right sign in 93% of pairs. The only three in oxides (Ga₂O₃ and ZnO) were all about 0.4 eV too shallow (34 to 71% of their depth). HSE06's gaps of GaN and AlN are 8% too narrow, and the other hybrids' 5 to 16% too wide. Oxides' gaps may be further off.", "relaxation_energies": "Missed. 20 were too large by 0.17 eV on average (53% of the measured mean), as an offset and not a factor, and the other hybrids' were larger still. In GaN about 0.07 eV of that comes from how the measured ones are defined. Changes within a host were good to 28%, and those over 0.1 eV had the right sign in 96% of pairs. Ten phonon energies were 37% too low, largely as they leave out the ions beyond the cell.", "light": "Missed. All 16 energies were too low, by 0.45 eV on average (17%; DD-r²SCAN's missed by 12% and HISS's by 11%) and by up to 1.3 in ZnO, though changes over 0.2 eV within a host all had the right sign. Ten widths in GaN were within 11% on average, but their order was unreliable.", "cross_sections": "Missed badly. 30 of 44 got a value. The 16 that release under three times their relaxation energy were off by a median factor of 10, and by up to 10⁵. The other 14 were off by a median factor of about 6,000, and by up to 10¹⁰ or more, nearly all too low, as were all 7 at attractive centres.", "barriers": "Missed. The cross-sections' own had a value for only 11, which missed by 0.02 eV on average, or as much as their size. Of the 16 classical barriers on the curves, 8 were under 0.1 eV, and the rest were 0.12 to 2.3 eV. So a high barrier or a small cross-section here doesn't show that the real capture is slow."}, "known_error": "A random sample, of 69 levels of 25 defects, was repeated in HSE06 in a cell about twice as large, at one k-point. In gaps over 2 eV the levels moved by 0.3% of the gap on average, the relaxation energies by 1.5% of their mean and the barriers by 5% of theirs. In narrower gaps those were 1.3%, 7% and 27%, the last mostly in a few cases. Cross-sections typically moved under twofold, but at worst by over 10⁵ (in Ge). By the later, fuller set of those repeats, about one in nine distances between the minima, and one in seven Huang–Rhys factors, moved by 10% or more. Searching 26 crossings in all coordinates changed their barriers by about 20% of their mean, and lowered 5 by over 0.1 eV. In a small cell, VASP's HSE06 repeated 172 sums of the two relaxation energies to 0.3% of their mean in the wider gaps, and to 0.5% in the narrower. In one more it ended in another electronic state, and was 55% higher. A barrier that rests on an extended curve is rough. Searching 47 defects again, with three times the random moves, found a state that was over 0.1 eV lower at 5 of their 154 stable charges (3%), all in oxides.", "definitions": "Q is the mass-weighted distance along the straight line from the higher charge's minimum (x = 0) to the lower's (x = 1). A charge's relaxation energy is its energy at the other's structure above its own minimum. Its phonon energy is from the cell's curvature along Q about that minimum, and its Huang–Rhys factor counts the phonons in its relaxation. A barrier on the curves is the least classical energy at which the two states meet, with the carrier at its band's edge. Tunnelling or a crossing off the line can make a real activation energy far lower, and a repulsive centre's field adds to it. Marcus's is (released − λ)²/4λ, for the mean relaxation energy λ, where the two are within twofold. A capture is inverted if it releases more than the final charge's relaxation energy. Light's energies are vertical ones, between the level and that band's edge. They're given where they lie in the gap and both charges keep the carrier on the defect, and don't show that it glows. A width is at half height, for a Gaussian. It takes one vibration along the line for all those in the cell, and so is narrower than they would give wherever soft and stiff ones both take part. A cross-section is for direct capture by many phonons alone, into one final structure, and is the coefficient over √(3kT/m), with the density-of-states mass. It leaves out capture through excited or hydrogen-like states, other vibrations, Auger capture and light, so a real one can be far larger. The carrier is taken to be in its band, though many oxides trap holes by themselves. A host's atom between the sites, with an empty site beside it, has sometimes just swung aside by about 1 Å, with its bonds whole. A small v is a vacancy.", "notes_with_values_in_HSE06_unless_they_name_another_method": ["In this host HSE06 traps a hole with no defect, about 0.29 eV from its band's edge. So a defect binds one only by as much as its level is deeper than that.", "Some of these results are doubtful; see the notes after them."], "band_gap_eV": {"HSE06": 5.24, "DD-r²SCAN": 6.03, "HISS": 5.89, "r²SCAN": 4.23}, "level_above_valence_band_eV": {"HSE06": 5.01, "DD-r²SCAN": 5.54, "HISS": 5.71, "r²SCAN": 4.2}, "distance_between_the_minima_u½Å": {"HSE06": 2.84, "DD-r²SCAN": 2.86, "HISS": 2.83, "r²SCAN": 2.53}, "longest_move_of_an_atom_Å": {"HSE06": 0.14, "DD-r²SCAN": 0.15, "HISS": 0.15, "r²SCAN": 0.14}, "part_of_each_relaxation_energy_from_ions_beyond_the_cell_eV": 0.31, "states": [{"charge": 0, "net_spin_μB": 1, "structure_in_HSE06": "One Ti lies 0.65 Å from a 7-fold site of La, with 4 O at 1.91 to 2.03 Å.", "relaxation_energy_eV": {"HSE06": 1.09, "DD-r²SCAN": 1.15, "HISS": 1.17, "r²SCAN": 0.9}, "phonon_energy_meV": {"HSE06": 29, "DD-r²SCAN": 30, "HISS": 30, "r²SCAN": 29}, "Huang_Rhys_factor": {"HSE06": 32.0, "DD-r²SCAN": 33.0, "HISS": 34.0, "r²SCAN": 26.0}}, {"charge": -1, "net_spin_μB": 0, "structure_in_HSE06": "One Ti lies 0.72 Å from a 7-fold site of La, with 4 O at 1.92 to 2.13 Å.", "relaxation_is_a_rough_one_from_an_extended_curve_in": "HSE06, DD-r²SCAN, HISS and r²SCAN", "relaxation_energy_eV": {"HSE06": 0.87, "DD-r²SCAN": 0.96, "HISS": 0.93, "r²SCAN": 0.79}, "phonon_energy_meV": {"HSE06": 26, "DD-r²SCAN": 28, "HISS": 28, "r²SCAN": 24}, "Huang_Rhys_factor": {"HSE06": 26.0, "DD-r²SCAN": 28.0, "HISS": 27.0, "r²SCAN": 25.0}}], "electron_capture": {"reaction": "Ti_La(0) + e⁻ → Ti_La(-1)", "centre": "neutral", "energy_released_eV": {"HSE06": 0.23, "DD-r²SCAN": 0.49, "HISS": 0.19, "r²SCAN": 0.03}, "barrier_rests_on_an_extended_curve_in": "HSE06, DD-r²SCAN, HISS and r²SCAN", "barrier_on_the_curves_eV": {"DD-r²SCAN": 0.06}, "Marcus's_barrier_eV": {"HSE06": 0.14, "DD-r²SCAN": 0.08, "HISS": 0.18, "r²SCAN": 0.2}, "absorbed_light_that_frees_the_carrier_eV": {"HSE06": 1.31, "DD-r²SCAN": 1.64, "HISS": 1.36, "r²SCAN": 0.93}, "direct_multiphonon_cross_section_at_300_K_cm²": {"HSE06": 6.3e-16, "DD-r²SCAN": 9e-15, "HISS": 1.7e-16, "r²SCAN": 3.8e-17}, "its_range_among_the_hybrids_in_decades": 1.7, "in_HSE06": {"coupling_eV_per_u½Å": 0.07, "coupling_taken_at": "Ti_La(-1)", "Sommerfeld_factor_at_300_K": 1.0, "coefficient_at_300_K_cm³_per_s": 7.2e-09, "cross_section_cm²": {"150 K": 7.5e-17, "450 K": 1.6e-15}, "its_activation_energy_near_300_K_eV": 0.07}}, "hole_capture": {"reaction": "Ti_La(-1) + h⁺ → Ti_La(0)", "centre": "attractive", "energy_released_eV": {"HSE06": 5.01, "DD-r²SCAN": 5.54, "HISS": 5.71, "r²SCAN": 4.2}, "barrier_on_the_curves_eV": {"HSE06": "over 2.5", "DD-r²SCAN": "over 2.5", "HISS": "over 2.5", "r²SCAN": "over 2.5"}, "Marcus's_barrier_eV": {"HSE06": "over 2.5", "DD-r²SCAN": "over 2.5", "HISS": "over 2.5", "r²SCAN": "over 2.5"}, "emitted_light_eV": {"HSE06": 3.93, "DD-r²SCAN": 4.39, "HISS": 4.53, "r²SCAN": 3.29}, "its_width_at_0_K_eV": {"HSE06": 0.49, "DD-r²SCAN": 0.5, "HISS": 0.51, "r²SCAN": 0.46}, "doubts_on_the_cross_section": "In HSE06 the capture releases over three times its relaxation energy, where one vibration gives far too little, and other routes usually take over. An attractive centre often captures much faster through its hydrogen-like states.", "direct_multiphonon_cross_section_at_300_K_cm²": {"HSE06": "under 1e-24", "DD-r²SCAN": "under 1e-24", "HISS": "under 1e-24", "r²SCAN": "under 1e-24"}, "in_HSE06": {"coupling_eV_per_u½Å": 0.0053, "coupling_taken_at": "Ti_La(-1)", "Sommerfeld_factor_at_300_K": 8.5}}, "agreement_between_methods": {"the_level_lies": {"in the gap's upper half": "HSE06, DD-r²SCAN, HISS and r²SCAN"}, "the_lower_barrier_on_the_curves_is": {"the electron's": "HSE06, DD-r²SCAN, HISS and r²SCAN"}, "the_electron's_capture_is": {"not inverted": "HSE06, DD-r²SCAN, HISS and r²SCAN"}, "the_hole's_capture_is": {"inverted": "HSE06, DD-r²SCAN, HISS and r²SCAN"}, "range_of_λ_among_the_hybrids_as_percent_of_its_mean": 8}, "atoms_in_HSE06": {"orbital_that_takes_the_carrier": "By Löwdin's projections at x = 0.5 and one k-point, which can make like atoms differ, it has 12% on Ti1 (mostly d), 12% on La5 (mostly d), 12% on La4 (mostly d), 9% on La2 (mostly d), 9% on La8 (mostly d) and 9% on La1 (mostly d), and 14% on the half of the atoms that is furthest from the defect.", "bonds_and_near_distances_that_change_most_Å_from_0_to_-1": ["La5–O8 2.724 → 2.876", "La4–O9 2.728 → 2.879", "O4–Ti1 2.032 → 2.126", "O1–La7 2.497 → 2.408", "La8–O10 2.713 → 2.801", "O2–La6 2.492 → 2.406"], "columns": "atom | place at x = 0, in Å from the defect's middle | move to x = 1, in Å | moments at x = 0 and 1, in μB | Bader charges likewise", "nearest_atoms": ["Ti1 | 0.00 0.00 0.00 | 0.12 -0.07 -0.05 | 0.87 0.67 | 1.97 1.77", "O1 | -0.07 -1.91 0.00 | -0.10 -0.06 0.01 | 0.00 -0.04 | -1.39 -1.43", "O2 | 1.62 1.01 0.01 | 0.00 0.12 0.01 | 0.00 -0.04 | -1.39 -1.43", "O3 | -0.05 0.03 -1.98 | -0.05 0.03 -0.05 | 0.04 0.01 | -1.38 -1.40", "O4 | -1.76 1.01 -0.02 | 0.03 -0.02 -0.01 | 0.03 0.02 | -1.41 -1.42", "O5 | 2.17 -1.25 2.23 | -0.05 0.02 -0.03 | 0.00 -0.01 | -1.45 -1.46", "La1 | 1.95 1.18 -2.55 | 0.01 -0.03 0.03 | 0.01 -0.08 | 2.14 2.09", "La2 | -0.05 -2.27 -2.56 | 0.04 0.02 0.03 | 0.01 -0.08 | 2.14 2.09", "O6 | -0.05 2.60 2.23 | -0.02 0.04 0.02 | 0.00 0.00 | -1.45 -1.45", "O7 | -2.27 -1.25 2.25 | -0.04 -0.01 0.02 | 0.00 0.00 | -1.45 -1.45", "La3 | -2.04 1.17 -2.52 | -0.02 0.00 0.01 | 0.01 0.00 | 2.13 2.12", "La4 | 3.83 -0.01 0.66 | -0.07 -0.01 -0.05 | 0.00 -0.12 | 2.15 2.08", "La5 | 1.92 -3.32 0.65 | -0.03 0.07 -0.05 | 0.00 -0.12 | 2.15 2.08", "La6 | 1.86 3.41 0.65 | 0.01 0.03 0.00 | 0.00 -0.01 | 2.15 2.14", "La7 | -2.02 -3.33 0.65 | -0.02 -0.02 0.00 | 0.00 -0.01 | 2.15 2.14", "La8 | 3.88 -2.24 -2.46 | -0.04 0.03 0.04 | 0.00 -0.09 | 2.14 2.09", "O8 | 3.87 -4.51 2.14 | 0.05 -0.03 0.05 | 0.00 0.00 | -1.47 -1.47", "O9 | 5.83 -1.11 2.15 | 0.05 -0.03 0.04 | 0.00 0.00 | -1.47 -1.47", "O10 | 3.85 -4.50 -3.97 | 0.01 -0.03 -0.03 | 0.00 0.00 | -1.47 -1.47"]}, "curves_in_HSE06": {"columns": "x | Q in u½Å | the cell's energy in eV above its own minimum, of Ti_La(0) | of Ti_La(-1). Brackets mark a point that the curve leaves out, as one charge's electrons are changing their state there or before it, and a dash one that wasn't obtained.", "points": ["-1.86 | -5.29 | 2.621 | –", "-1.39 | -3.94 | 1.435 | –", "-0.87 | -2.46 | 0.594 | –", "-0.42 | -1.20 | 0.142 | (0.408)", "0.00 | 0.00 | 0.000 | (0.272)", "0.25 | 0.71 | 0.049 | (0.238)", "0.50 | 1.42 | 0.197 | 0.138", "0.75 | 2.13 | 0.440 | 0.039", "1.00 | 2.84 | 0.778 | 0.000", "1.48 | 4.21 | 1.691 | 0.169", "1.90 | 5.40 | 2.748 | 0.613", "2.35 | 6.66 | 4.147 | 1.408", "2.81 | 7.96 | 5.930 | 2.607"]}, "host_crystal": {"primitive_cell_Å": ["3.9352 0.0000 0.0000", "-1.9676 3.4080 0.0000", "0.0000 0.0000 6.1270"], "supercell_matrix": [[2, 4, 0], [2, -2, 0], [-1, -2, -2]], "nearest_image_Å": 13.6, "means_over_directions_in_r²SCAN": {"optical_permittivity": 4.45, "static_permittivity": 26.2, "mean_longitudinal_optical_phonon_meV": 64}, "masses_of_one_band_and_valley_in_HSE06": {"electron": {"density_of_states": 1.0, "harmonic_mean": 1.0}, "hole": {"density_of_states": 2.3, "harmonic_mean": 1.9}}}, "notes_on_the_results": {"notes_with_values_in_HSE06_unless_they_name_another_method": ["This Ti_La(-1) lies 0.24 eV above the lowest that was found at that charge, and so is metastable. The level between the two charges' lowest states is at 4.77 eV from the valence band's edge.", "At its own structure Ti_La(-1) has a lower electronic state than the one whose values are given: by 0.05 eV in HSE06 (net spin 2 μB), 0.05 eV in DD-r²SCAN (net spin 2 μB) and 0.06 eV in HISS (net spin 2 μB).", "With no defect, this host traps electrons in HSE06, and this level is little deeper than that, if at all. "]}, "run_times": ["HSE06 relaxation and search for lower electronic states in our DFT code, 4 runs (120 atoms): 41 to 119 s each on one H100.", "HSE06 in our DFT code: both charges' relaxations, the points of both curves, and the searches for lower electronic states (120 atoms): 416 s on one H100.", "HSE06 relaxation of the perfect supercell, and band edges in the primitive cell, in our DFT code (120 atoms): 19 s on one H200.", "HSE06 electron–phonon couplings with the band edges in our DFT code (120 atoms): 150 s on one H100.", "DD-r²SCAN in our DFT code: both charges' relaxations, the points of both curves, and the searches for lower electronic states (120 atoms): 474 s on one H100.", "DD-r²SCAN relaxation of the perfect supercell, and band edges in the primitive cell, in our DFT code (120 atoms): 19 s on one H200.", "HISS in our DFT code: both charges' relaxations, the points of both curves, and the searches for lower electronic states (120 atoms): 435 s on one H100.", "HISS relaxation of the perfect supercell, and band edges in the primitive cell, in our DFT code (120 atoms): 31 s on one H200.", "r²SCAN in our DFT code: both charges' relaxations, the points of both curves, and the searches for lower electronic states (120 atoms): 1,675 s on 32 vCPUs (AMD EPYC 9755).", "r²SCAN relaxation of the perfect supercell, and band edges in the primitive cell, in our DFT code (120 atoms): 18 s on 32 vCPUs (AMD EPYC)."]}